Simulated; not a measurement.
{"formula": "CaMnSn2Br8", "space_group": "P2/m", "property": "altermagnetism and spin splitting", "method": {"name": "r²SCAN+U+rVV10 (U = 1.7 eV on Mn)", "program": "dft", "known_error": "Its classing of a given order agreed with a second analysis for all 137 antiferromagnets in our tests, so it is as sure as the calculated order and structure."}, "notes": ["In the calculated order, spins are opposed in all of the Mn–Mn pairs at 6.51 Å and in none at 6.93 Å. The real crystal's pattern can be another.", "The values leave out spin–orbit coupling.", "The remaining notes are on the crystal's structure and ground state.", "In our tests on five chlorides and bromides, the gap in r²SCAN with a U was up to 1.5 eV too narrow.", "r²SCAN+U+rVV10 can choose the wrong magnetic order, or give one to a crystal that really has none."], "structure": {"cell": {"a": 6.514, "b": 8.42, "c": 6.931, "beta": 90.32}, "sites": [["Ca", "1a", 0, 0, 0], ["Mn", "1b", 0, 0.5, 0], ["Sn", "2l", 0.5, 0.2584, 0.5], ["Br", "2m", 0.2447, 0, 0.6551], ["Br", "2n", 0.2263, 0.5, 0.6733], ["Br", "4o", 0.2387, 0.2652, 0.1444]], "relaxed_in": "r²SCAN+U+rVV10 (U = 1.7 eV on Mn)", "starting_structure": "a calculated one from the Alexandria database"}, "values": {"is_altermagnet": false, "largest_spin_moment_within_a_sphere_μB": 4.57}, "ground_state": {"method": "r²SCAN+U+rVV10", "program": "dft", "energy_above_hull_meV_per_atom": 52, "magnetic_order": "antiferromagnetic"}, "notes_on_the_results": {"notes": ["It isn't an altermagnet, since a translation takes one spin's atoms to the other's, which makes the two spins' bands the same at every k-point. None of the orders that were searched is one."]}}